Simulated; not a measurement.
{"property": "adsorption energy", "adsorbate": "SiH2Cl2", "adsorbate_name": "dichlorosilane", "adsorbate_formula": "H2Cl2Si", "surface": "bare C54-TiSi₂(001)", "series": ["Adsorption of the chlorosilanes on bare C54-TiSi₂(001), changing the number of Cl", "Adsorption of the disubstituted silanes, SiH2X2, on bare C54-TiSi₂(001), changing the group X", "Adsorption of SiH2Cl2 on bare silicides and aluminides, changing the compound"], "definition": "The energy of the slab with one adsorbate, less those of the relaxed clean slab and the free adsorbate, so that a negative one means binding. It has no zero-point, thermal or spin–orbit term.", "method": "Plane-wave PAW DFT, with a dipole correction and Gaussian smearing of 0.2 eV, extrapolated to none. r²SCAN+rVV10 relaxed the slabs at a cutoff of 570 eV with a shifted 2×2 mesh, and their energies are single points with a Γ-centred 3×3 mesh. rev-vdW-DF2, vdW-DF2 and optB88-vdW each relaxed the lowest structure and its references again, with no search of its own (so a looser form may be lower in it) and with the slab scaled to its own lattice, at 510 eV (570 for vdW-DF2 and optB88-vdW). The free adsorbate is in a box, at Γ with 0.01 eV of smearing. The DFT code's cutoffs are the middle of a smooth edge, and its single points have its search for lower electronic states. The slab's runs have no spin.", "slab": "The slab was cut from the bulk crystal, with 4 atomic layers. The lowest 2 are held at the bulk's places. Its cell has 32 Ti and 64 Si, and one adsorbate on one side, which is 0.64 per nm².", "search": "The learned potential PET-MAD with D3 and another learned potential proposed poses from 208 starts and 48 further moves. DFT took a few steps in 13 trials, and went on to relax 4. The search was for the whole molecule, and didn't look for its reactions, whose products may lie much lower. Starts were put in contact, so a barrier may lie between the gas and a structure here.", "known_errors": "This sort of face wasn't checked against measurements. On others r²SCAN+rVV10 mostly bound small adsorbates too strongly, with mean errors of 23% for atoms, radicals and CO on bare metals, 31% for other molecules there and 41% on bare conducting compounds. Against the RPA on its own structures, on Cu, Ru, Mo and TiN, r²SCAN+rVV10 bound molecules more strongly by 0.42 eV on average (44%, in 38 cases), and atoms and radicals by 0.45 eV (12%, in 17). rev-vdW-DF2 did so by 21% and 13%. In 70 random cases, two searches that were at least as thorough as this one differed by over 0.05 eV in five (by up to 1.2 eV, or about 50%), and in a sixth only one of them found a minimum with the molecule whole. So a lower structure is missed in a few per cent or more. In 25 cases, 1.3 to 2 times the area moved the energy by 0.02 eV on average (1%), and 0.19 at most. On ten metallic faces two more held layers moved CO's and O's energies by 0.06 eV on average (2%), and by 0.13 at most.", "notes": ["This four-layer slab takes a slight (2×1) distortion, which is calculated and not a measured one.", "The energies here count from a higher, metastable form."], "doubts": ["Some of these results are doubtful; see the notes after them."], "adsorption_energy_eV": {"r²SCAN+rVV10": -1.3, "rev-vdW-DF2": -1.3, "vdW-DF2": null, "optB88-vdW": -1.18}, "why_null": {"vdW-DF2": "The slab doesn't keep its form in that functional, where atoms of the clean one moved by up to 1.0 Å."}, "agreement": "The 3 functionals agree on the sign. They span 0.12 eV, or 9% of r²SCAN+rVV10's value.", "lower_product_from_another_start": {"about": "So in r²SCAN+rVV10 the whole adsorbate is at best metastable. The barrier to this wasn't calculated and may be high, and other products may lie lower.", "binding": "It is split into SiH2 (bonded to the surface's Si and Ti) and 2 × Cl (bonded to the surface's Ti). Within the adsorbate 2 Si–Cl bonds opened. Within the slab 2 Si–Si bonds opened.", "energy_from_the_same_zero_eV": {"r²SCAN+rVV10": -3.29, "rev-vdW-DF2": -3.21, "vdW-DF2": null, "optB88-vdW": -3.2}, "why_null": {"vdW-DF2": "The slab doesn't keep its form in that functional, where atoms of the clean one moved by up to 1.0 Å."}}, "log10_of_the_desorption_rate_per_s": {"about": "Only an estimate, which takes the binding energy for the barrier. Its prefactor of 1e16 per second is assumed, and could be off by two or three powers of ten. Each 0.1 eV of error in the energy is about another, and r²SCAN+rVV10 mostly binds too strongly, so the true rate is probably higher, and may lie outside the range. A reaction may come first.", "150 °C": {"r²SCAN+rVV10": 1, "range_over_the_functionals": [1, 2]}, "300 °C": {"r²SCAN+rVV10": 5, "range_over_the_functionals": [5, 6]}}, "in_r²SCAN+rVV10": {"geometry": {"about": "A bond here is a distance within 0.4 Å of the sum of two covalent radii, or 0.3 Å with H.", "binding": "Its Si is bonded to 2 Si and 1 Ti of the surface; 2 of its H are each bonded to 1 Ti of the surface.", "bonds_to_the_surface": {"adsorbate Si (which had bonds to 2 Cl and 2 H) to surface Ti": {"ang": [2.57], "bond_index_ICOBI": [0.38]}, "adsorbate H (which had bonds to 1 Si) to surface Ti": {"ang": [1.85, 1.98], "bond_index_ICOBI": [0.34, 0.21]}, "adsorbate Si (which had bonds to 2 Cl and 2 H) to surface Si": {"ang": [2.58, 2.58], "bond_index_ICOBI": [0.36, 0.35]}}, "height_of_its_lowest_Si_over_the_outermost_Si_and_Ti_ang": 2.0, "its_most_changed_bonds_free_and_adsorbed_ang": {"Si–H": [[1.473, 1.696], [1.473, 1.656]], "Si–Cl": [[2.04, 2.113], [2.04, 2.111]]}, "largest_move_in_the_slab_but_for_H_ang": {"Ti": 0.35}, "shortest_distance_to_its_periodic_images_ang": 9.41}, "parts_of_the_energy_eV": {"straining_the_slab": 0.45, "straining_the_adsorbate": 2.03, "joining_the_two_in_those_shapes": -3.78}, "rVV10's_term_within_the_whole_eV": -0.34, "bader_charges_e": {"net_on_the_adsorbate's_atoms": -0.85, "at_its_closest_bonds_before_and_after": {"adsorbate H (which had bonds to 1 Si)": [-0.68, -0.63], "surface Ti": [1.23, 1.33], "adsorbate Si (which had bonds to 2 Cl and 2 H)": [2.91, 1.98], "surface Si": [-0.58, -0.5]}}, "dipole_of_the_free_adsorbate_debye": 1.12, "work_function_clean_and_covered_eV": [3.84, 4.58], "d_band_centre_of_the_clean_site_from_the_fermi_level_eV": {"Ti": 0.97}, "vibrations": {"about": "Harmonic and unscaled. The slab is fixed but for atoms bonded to the adsorbate (unless 6.5 or more times as heavy as their partner), so some modes are partly the slab's. The zero-point change is with all of it fixed. The adsorbed list has only modes with over 12% of their kinetic energy on the adsorbate. Modes against the surface are rough, and those under 100 cm⁻¹ aren't listed.", "free_per_cm": [2277, 2264, 956, 874, 713, 596, 584, 522, 186], "adsorbed_per_cm": [1416, 1357, 1149, 941, 669, 646, 467, 464, 276, 222, 220, 188, 141, 130, 120], "change_of_zero_point_energy_on_adsorption_eV": -0.06}, "other_relaxed_structures": [{"binding": "2 of its Cl are each bonded to 1 Ti of the surface.", "closest_bonds": ["adsorbate Cl (which had bonds to 1 Si) to surface Ti, 2.75 Å", "adsorbate Cl (which had bonds to 1 Si) to surface Ti, 2.78 Å"], "energy_from_the_same_zero_eV": -0.83}], "structure": {"about": "In Å, from the slab's nearest atom, with z along the outward normal.", "cell_ang": [[12.547, 0.0, 0.0], [-1.763, 12.492, 0.0], [0.0, 0.0, 27.0]], "adsorbate": ["Si 1.69 0.57 1.85", "H 3.23 1.08 1.56", "H 0.07 0.06 1.85", "Cl 1.31 2.16 3.19", "Cl 2.31 -0.95 3.18"], "nearest_atoms_of_the_slab": ["Ti 0.00 0.00 0.00", "Ti 4.25 1.38 -0.10", "Si 2.49 -0.78 -0.19", "Si 1.48 2.11 -0.20", "Si 3.39 3.88 -0.16", "Si 5.13 -1.25 -0.11", "Si -1.09 2.66 -0.09", "Si 0.70 -2.68 -0.14", "Si -2.93 0.65 -0.17", "Si -1.88 -2.40 -0.18"]}}, "as_the_other_functionals_relaxed_it": {"rev-vdW-DF2": {"lattice_longer_by_percent": 0.6, "binding": "Its Si is bonded to 1 Si and 1 Ti of the surface; 2 of its H are each bonded to 1 Ti of the surface.", "bond_from_its_Si_to_Ti_ang": 2.58}, "optB88-vdW": {"lattice_longer_by_percent": 1.0, "bond_from_its_Si_to_Ti_ang": 2.58}}, "orbital_levels_from_the_vacuum_eV": {"about": "An empty level within 1.2 eV of the vacuum is left out.", "r²SCAN+rVV10": {"free_adsorbate": {"highest_filled": -8.08}}}, "notes_on_the_results": {"doubts": ["In rev-vdW-DF2 an atom of the slab far from the adsorbate moved by 0.3 Å, so that value may depend on the size of the cell, and compare two forms of the slab."]}, "runs_below": "They are those on the slab with its adsorbate, and any that ran out of memory. The references' had like inputs, and are left out with their warnings. The first steps were stopped after six on purpose, which the DFT code can call a failure.", "run_times": ["relaxations with a learned potential, and not DFT (101 atoms): 21 s on one shared H100.", "search for poses with the learned potential PET-MAD-S 1.6.0 and D3 (101 atoms): 823 s on 16 vCPUs (AMD EPYC).", "r²SCAN+rVV10 first steps from several poses in the DFT code, 4 runs (101 atoms): 471 to 786 s each on 8 vCPUs (AMD EPYC).", "r²SCAN+rVV10 relaxation, 2 runs (101 atoms): 211 to 303 s each on 8 vCPUs (AMD EPYC).", "r²SCAN+rVV10 forces at displaced structures, for vibrations, in the DFT code (101 atoms): 4,056 s on 8 vCPUs (AMD EPYC).", "r²SCAN+rVV10 single point, 3 runs (101 atoms): 242 to 476 s each on 16 vCPUs (AMD EPYC).", "rev-vdW-DF2 relaxation, 2 runs (101 atoms): 235 to 384 s each on 8 vCPUs (AMD EPYC).", "rev-vdW-DF2 single point, 2 runs (101 atoms): 73 to 84 s each on 16 vCPUs (AMD EPYC).", "vdW-DF2 relaxation, 2 runs (101 atoms): 608 to 683 s each on 8 vCPUs (AMD EPYC).", "vdW-DF2 single point, 2 runs (101 atoms): 93 to 103 s each on 16 vCPUs (AMD EPYC).", "optB88-vdW relaxation, 2 runs (101 atoms): 203 to 252 s each on 8 vCPUs (AMD EPYC).", "optB88-vdW single point, 2 runs (101 atoms): 75 to 90 s each on 16 vCPUs (AMD EPYC)."]}